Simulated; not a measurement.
{"formula": "YbIrSn", "space_group": "P-62m", "property": "Bader charges", "method": {"name": "r²SCAN, with Bader's analysis of the density", "program": "our DFT code", "known_error": "In our tests on over 100 crystals, our DFT code's and VASP's mean charges of an element differed by 0.01 e in the median, and by about 0.3 e at most, in perchlorates, where our DFT code's match a calculation with all the electrons."}, "notes": ["Sites are numbered by element in the order of the structure's list, and are given only where an element's atoms differ by 0.05 e or more.", "A Bader charge is not an oxidation state: in a salt it's usually smaller, and in an alloy it also counts how the atoms share the space.", "Our own script averages the atoms' charges, and gives any maximum of the density on a bond between two like atoms of a non-metal or metalloid to those atoms.", "Electrons between the atoms, as in an electride, count as an atom's unless the density has a maximum there.", "The values leave out spin–orbit coupling.", "The remaining notes are on the crystal's structure and ground state.", "A real form can lie above another if it is made at high pressure or temperature. DFT can also misrank two forms, as r²SCAN puts rutile above anatase, and hcp Co above bcc.", "r²SCAN binds trivalent Yb too weakly, by about 0.6 eV for each Yb atom beyond its usual error, and divalent YbCl₂ by 0.4, in our tests against measurement. It also puts Yb's filled 4f levels too high, which narrows the gap of a compound of divalent Yb or closes it."], "caution": "The crystal's structure or ground state is in some doubt; see the notes after the results.", "structure": {"cell": {"a": 7.309, "c": 4.052}, "sites": [["Yb", "3f", 0.4082, 0, 0], ["Ir", "1a", 0, 0, 0], ["Ir", "2d", "1/3", "2/3", 0.5], ["Sn", "3g", 0.7418, 0, 0.5]], "relaxed_in": "r²SCAN", "starting_structure": "a calculated one from the Materials Project"}, "values": {"mean_charges_e": {"Yb": 1.44, "Ir": -1.65, "Sn": 0.22}, "charges_of_unlike_sites_e": {"Ir1": -1.58, "Ir2": -1.69}, "mean_basin_volumes_Å3": {"Yb": 15.2, "Ir": 26.3, "Sn": 20.9}}, "ground_state": {"method": "r²SCAN", "program": "our DFT code", "energy_above_hull_meV_per_atom": 7, "magnetic_order": "none"}, "notes_on_the_results": {"notes": ["The remaining notes are on the crystal's structure and ground state.", "The crystal lies 7 meV per atom above another structure of this formula, one built by analogy with a form of YIrSn, in space group Pnma.", "Spin–orbit coupling takes the ground state's density of states at the Fermi level from 0.93 to 1.97 per eV per atom. So large a change may come from a sharp peak, and is then unreliable."]}, "run_times": {"this_property": ["Our DFT code, r²SCAN single point with Bader charges (9 atoms, 588 k-points): 70 s on 4 vCPUs (AMD EPYC)."]}}